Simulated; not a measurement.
{"formula": "Ba3MgTa2O9", "space_group": "P-3m1", "property": "relaxed structure and ground state", "method": {"name": "B3LYP", "program": "dft", "in_general": "The crystal is relaxed with density functional theory in a plane-wave PAW code, using B3LYP, a hybrid functional that was fitted to molecules, with a fifth of exact exchange, with spin. DFT starts from a learned potential's guess (PET-MAD or PET-OMat) where that lies near the starting structure, and from the starting structure too where the guess goes far. A few collinear magnetic orders are tried wherever a moment survives, and the relaxation keeps the starting symmetry unless such an order lowers it. All this is at 0 K, for perfectly ordered crystals, without zero-point energy, spin–orbit coupling, a Hubbard U or long-range dispersion forces. Here r²SCAN relaxes each crystal first and searches its magnetic orders. B3LYP then relaxes it again on a coarser k-mesh, and its energy is corrected to the usual mesh by the change that r²SCAN shows between the two. In HSE06, where we tested it, that leaves an error of about 2 meV per atom in an insulator, and up to 20 in a metal. Where both functionals give a crystal no moments and a gap of over 0.15 eV, and r²SCAN shows that the coarser mesh displaces its structure, that is corrected in the same way."}, "values": {"volume_Å3_per_atom": 14.07, "density_g_per_cm3": 7.41, "formation_energy_eV_per_atom": -3.286, "band_gap_eV": 5.21, "least_direct_gap_eV": 5.41, "magnetic_order": "none"}, "structure": {"cell": {"a": 5.831, "c": 7.166}, "sites": [["Ba", "1a", 0, 0, 0], ["Ba", "2d", "1/3", "2/3", 0.3361], ["Mg", "1b", 0, 0, 0.5], ["Ta", "2d", "1/3", "2/3", 0.8232], ["O", "3e", 0.5, 0, 0], ["O", "6i", 0.1727, 0.8273, 0.6761]], "relaxed_in": "B3LYP", "starting_structure": "a measured one from the Crystallography Open Database", "before_relaxation": {"space_group": "P-3m1", "cell": {"a": 5.774, "c": 7.094}, "sites": [["Ba", "1a", 0, 0, 0], ["Ba", "2d", "1/3", "2/3", 0.335], ["Mg", "1b", 0, 0, 0.5], ["Ta", "2d", "1/3", "2/3", 0.8224], ["O", "3e", 0.5, 0, 0], ["O", "6i", 0.1708, 0.8292, 0.6748]]}}, "measured": ["Measured at an unlisted temperature: a = 5.774 Å and c = 7.094 Å (Lufaso, Chemistry of Materials, 2004; COD 4000400). The relaxed volume is 3.0% larger. In the measured cell, the relaxed fractional coordinates put every atom within 0.03 Å of its measured place."], "notes_on_the_results": {"notes": ["Relaxed Ba₃MgTa₂O₉: space group P-3m1, 15 atoms in the primitive cell, 14.07 Å³ per atom, 7.41 g/cm³", "Neighbours: Ba1 has 12 O (6 at 2.90 and 6 at 2.92 Å) [BaO₁₂ cuboctahedron]. Ba2 has 12 O (6 at 2.92, 3 at 2.93 and 3 at 2.94 Å) [BaO₁₂ cuboctahedron]. Mg has 6 O at 2.15 Å [MgO₆ octahedron]. Ta has 6 O (3 at 1.93 and 3 at 2.11 Å) [TaO₆ octahedron]. O1 has 2 Ta at 2.11 Å (180° apart) and 4 Ba (2 at 2.92 and 2 at 2.94 Å). O2 has 1 Ta at 1.93 Å, 1 Mg at 2.15 Å and 4 Ba (1 at 2.90, 2 at 2.92 and 1 at 2.93 Å). The shortest Ba–Ta distance is 3.49 Å and Ba–Mg 3.57 Å.", "Formation energy: −3.286 eV per atom, from bcc Ba (space group Im-3m), hcp Mg (space group P6_3/mmc), bcc Ta (space group Im-3m) and O₂ molecules.", "Magnetism: no moments.", "r²SCAN had relaxed the crystal to 13.70 Å³ per atom.", "Band gap (B3LYP): 5.21 eV, indirect, from A to Γ. The least direct gap is 5.41 eV, at Γ. On this structure r²SCAN's gap is 3.85 eV, and its least direct gap is 4.05 eV."]}, "run_times": {"this_calculation": ["r²SCAN single point, 4 runs (15 atoms): from 2 s (18 k-points) to 17 s (4×4×4 k-mesh, spin-polarised) on 4 vCPUs, summing to 37 s.", "r²SCAN relaxation (15 atoms, 4×4×4 k-mesh, 5 steps): 17 s on 4 vCPUs (AMD EPYC).", "B3LYP relaxation (15 atoms, 18 k-points, 7 steps): 1.7 min on 16 vCPUs (Intel Xeon).", "r²SCAN single point with band energies, 3 runs (15 atoms, 4×4×4 k-mesh): from 6 s (bands at 6 k-points) to 11 s (bands at 7 k-points) on 4 vCPUs (AMD EPYC), summing to 26 s.", "B3LYP single point with band energies (15 atoms, 36 k-points, bands at 2 k-points): 20 s on 16 vCPUs (AMD EPYC).", "Together these used 38 vCPU-minutes."]}}